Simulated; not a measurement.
{"formula": "LiV3O8", "space_group": "P2_1/m", "property": "the electronic and static permittivities, Born charges and optical vibrations at Γ", "method": {"name": "the dielectric response, starting from the crystal as relaxed in LDA", "program": "our DFT code", "run_in": "LDA", "as_run": ["Our DFT code calculated the response to a field and the vibrations at Γ by perturbation theory in LDA, for the relaxed crystal."], "by_quantity": ["birefringence: LDA, of the electrons alone, at long wavelengths; in size", "refractive index: LDA, of the electrons alone, at long wavelengths"], "in_general": "Perturbation theory gives the electronic permittivity and, except in most magnets, the Born charges. Where it can't take the ground state's functional, another stands in. Harmonic vibrations give the ions' part. Against measurements, r²SCAN's electronic permittivity was typically 5% off (HSE06's 2%), at worst 31% high or 66% low, and the top frequency 3%. Across 120 crystals, r²SCAN's static permittivity was typically 4% off below 20, and 21% above. Our DFT code gives the electrons' response and force constants. A repeat uses VASP. Our own scripts take slopes where runs give only forces or Berry phases, impose symmetry and sum rules, find the modes, and apply Gonze and Lee's formulas."}, "notes": ["Our DFT code calculated the response to a field and the vibrations at Γ by perturbation theory in LDA, for the relaxed crystal."], "caution": "Some of these results are doubtful; see the notes after them.", "values": {"electronic_permittivity": 5.8, "static_permittivity": null, "refractive_index": 2.409, "birefringence": 0.655, "lowest_optical_vibration_at_Γ_in_cm⁻¹": -43, "highest_vibration_at_Γ_without_the_longitudinal_shift_in_cm⁻¹": 1051, "highest_vibration_at_Γ_with_the_longitudinal_shift_in_cm⁻¹": 1055}, "structure": {"cell": {"a": 6.497, "b": 3.515, "c": 11.49, "beta": 104}, "sites": [["Li", "2e", 0.1863, 0.25, 0.181], ["V", "2e", 0.6979, 0.25, 0.0392], ["V", "2e", 0.7296, 0.25, 0.3064], ["V", "2e", 0.8676, 0.25, 0.5814], ["O", "2e", 0.0534, 0.25, 0.4294], ["O", "2e", 0.1812, 0.25, 0.6753], ["O", "2e", 0.3919, 0.25, 0.9578], ["O", "2e", 0.5006, 0.25, 0.2158], ["O", "2e", 0.6633, 0.25, 0.4509], ["O", "2e", 0.7596, 0.25, 0.6921], ["O", "2e", 0.8281, 0.25, 0.9371], ["O", "2e", 0.8803, 0.25, 0.1752]], "relaxed_in": "LDA", "starting_structure": "a calculated one from the Materials Project"}, "notes_on_the_results": {"notes": ["Electronic permittivity ε∞, with the ions held: 7.14 along b, and from 4.07 to 6.20 in the plane of a and c, with a mean of 5.80. Well below the gap and above the vibrations, the mean gives a refractive index of 2.409, and the birefringence is 0.655.", "Born charges in e, as means over directions, with their range over an element's sites: Li +1.48, V +4.84 to +5.76, O −2.89 to −1.42.", "The static permittivity is too unsure to count as a result. A polar vibration, at 42i cm⁻¹, is too near zero to tell whether the crystal would distort, since for such a vibration a real frequency under 48 cm⁻¹ can't be told from an imaginary one. From the electrons and the real vibrations alone, the static permittivity would be 63.5 along b, and from 7.23 to 29.2 in the plane of a and c, with a mean of 33.3.", "Optical vibrations at Γ, without the longitudinal shift, run from 43i to 1051 cm⁻¹, and number 69. Other imaginary ones lie at 42i cm⁻¹. The lowest one's kinetic energy is 93% Li, and the highest one's 74% O and 26% V. With the field that a long polar wave brings, the highest frequency in any direction is 1055 cm⁻¹."], "on_the_method": {"caveats": ["Other imaginary ones lie at 42i cm⁻¹.", "The static permittivity is too unsure to count as a result. A polar vibration, at 42i cm⁻¹, is too near zero to tell whether the crystal would distort, since for such a vibration a real frequency under 48 cm⁻¹ can't be told from an imaginary one."]}}, "run_times": {"this_calculation": ["Our DFT code, LDA DFPT Γ-point phonons, permittivity and Born charges with their ground state (24 atoms, 60 k-points, further k-points of its own for the field's response): 74 s on 16 vCPUs (Intel Xeon)."]}}